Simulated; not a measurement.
{"series": "Core levels after adsorption of the methylchlorosilanes on bare NiSi(010), in the setting Pnma, whose b is the shortest axis", "what_changes": "the number of Cl", "about": "These values are gathered from the members' own records, and the series may have further members that aren't given here. A pair of members is compared in the methods that have both. The methods disagree on it if two put it in opposite orders, each by more than any stated margin, and it's otherwise too close to tell if one is within that margin. Signs are counted likewise. A percentage is null where the mean size is within the margin. Agreement between methods doesn't show that they're right.", "quantities": [{"quantity": "Si 2p3/2 binding energy from the Fermi level, in eV", "methods_and_checks": ["Plane-wave PAW DFT in VASP 6.6.1, as the difference of total energies with and without a core hole, corrected on a surface for the hole's periodic images. Each functional takes the same structure, which r²SCAN+rVV10 in our DFT code relaxed, mostly from a learned potential's proposal. Each element's binding energies are tied to one measured line, so the functionals' agreement on their size shows little, and it's their changes between members that test them. The runs have a frozen core, and on our test molecules r²SCAN's 2p shifts of Al, Si, P and S were on average 6 to 7% larger than all-electron PySCF's, by up to 0.6 eV, and some metals' were off by as large a share or more. A small shift whose initial- and final-state parts nearly cancel can be off by a larger one. A member with unlike atoms of an element gives the sort that its note names. Unless the quantity names an element, that atom can be of another element from one member to the next, as the one that binds comes first. Outside metals each face has its own zero, its vacuum level, so a change of binding energy between faces includes that of their potentials, and spectra wouldn't show it as it stands. Members can differ in their site and coverage, and their own records have the known errors."], "members": [{"member": "SiMe3Cl", "note": "2p3/2 of Si in SiMe3Cl, bonded to 3 C and Cl; its own record has a doubt; its sort is unchecked against measurements. With a hole in every cell the work function is under 2 eV, so the species probably draws too many electrons.", "r²SCAN": 101.58, "RPBE": 101.51, "PBEsol": 101.46}, {"member": "SiMe2Cl2", "note": "2p3/2 of Si in SiMe2Cl2, bonded to 2 C and 2 Cl; its sort is unchecked against measurements", "r²SCAN": 102.6, "RPBE": 102.45, "PBEsol": 102.4}, {"member": "SiMeCl3", "note": "2p3/2 of Si in SiMeCl3, bonded to C and 3 Cl, and to Si of the surface; its sort is unchecked against measurements", "r²SCAN": 101.39, "RPBE": 101.32, "PBEsol": 101.35}, {"member": "SiCl4", "note": "2p3/2 of Si in SiCl4, bonded to 4 Cl, and to Si of the surface; its sort is unchecked against measurements", "r²SCAN": 101.96, "RPBE": 101.83, "PBEsol": 101.85}], "agreement": {"margin": 0.1, "all methods": {"on_each_member's_sign": {"agree": 4, "disagree": 0}, "on_each_pair's_order": {"agree": 6, "disagree": 0}}, "RPBE against r²SCAN": {"on_each_member's_sign": {"agree": 4, "disagree": 0}, "on_each_pair's_order": {"agree": 6, "disagree": 0}, "mean_difference": -0.105, "mean_absolute_difference_as_percent_of_the_mean_size": 0.1, "mean_absolute_difference_in_changes_between_members_as_percent_of_their_mean_size": 7.5}, "PBEsol against r²SCAN": {"on_each_member's_sign": {"agree": 4, "disagree": 0}, "on_each_pair's_order": {"agree": 6, "disagree": 0}, "mean_difference": -0.117, "mean_absolute_difference_as_percent_of_the_mean_size": 0.1, "mean_absolute_difference_in_changes_between_members_as_percent_of_their_mean_size": 12.2}}}, {"quantity": "shift of the named atom's line from the free molecule's, in eV", "methods_and_checks": ["Plane-wave PAW DFT in VASP 6.6.1, as the difference of total energies with and without a core hole, corrected on a surface for the hole's periodic images. Each functional takes the same structure, which r²SCAN+rVV10 in our DFT code relaxed, mostly from a learned potential's proposal. Each element's binding energies are tied to one measured line, so the functionals' agreement on their size shows little, and it's their changes between members that test them. The runs have a frozen core, and on our test molecules r²SCAN's 2p shifts of Al, Si, P and S were on average 6 to 7% larger than all-electron PySCF's, by up to 0.6 eV, and some metals' were off by as large a share or more. A small shift whose initial- and final-state parts nearly cancel can be off by a larger one. A member with unlike atoms of an element gives the sort that its note names. Unless the quantity names an element, that atom can be of another element from one member to the next, as the one that binds comes first. Outside metals each face has its own zero, its vacuum level, so a change of binding energy between faces includes that of their potentials, and spectra wouldn't show it as it stands. Members can differ in their site and coverage, and their own records have the known errors."], "members": [{"member": "SiMe3Cl", "note": "2p3/2 of Si in SiMe3Cl, bonded to 3 C and Cl; counted from free SiMe3Cl's Si bonded to 3 C and Cl; its own record has a doubt; its sort is unchecked against measurements. With a hole in every cell the work function is under 2 eV, so the species probably draws too many electrons.", "r²SCAN": -0.62, "RPBE": -0.76, "PBEsol": -0.7}, {"member": "SiMe2Cl2", "note": "2p3/2 of Si in SiMe2Cl2, bonded to 2 C and 2 Cl; counted from free SiMe2Cl2's Si bonded to 2 C and 2 Cl; its sort is unchecked against measurements", "r²SCAN": -0.74, "RPBE": -0.91, "PBEsol": -0.85}, {"member": "SiMeCl3", "note": "2p3/2 of Si in SiMeCl3, bonded to C and 3 Cl, and to Si of the surface; counted from free SiMeCl3's Si bonded to C and 3 Cl; its sort is unchecked against measurements", "r²SCAN": -3.04, "RPBE": -3.07, "PBEsol": -2.93}, {"member": "SiCl4", "note": "2p3/2 of Si in SiCl4, bonded to 4 Cl, and to Si of the surface; counted from free SiCl4's Si bonded to 4 Cl; its sort is unchecked against measurements", "r²SCAN": -3.52, "RPBE": -3.54, "PBEsol": -3.4}], "agreement": {"margin": 0.1, "all methods": {"on_each_member's_sign": {"agree": 4, "disagree": 0}, "on_each_pair's_order": {"agree": 6, "disagree": 0}}, "RPBE against r²SCAN": {"on_each_member's_sign": {"agree": 4, "disagree": 0}, "on_each_pair's_order": {"agree": 6, "disagree": 0}, "mean_difference": -0.09, "mean_absolute_difference_as_percent_of_the_mean_size": 4.5, "mean_absolute_difference_in_changes_between_members_as_percent_of_their_mean_size": 5.1}, "PBEsol against r²SCAN": {"on_each_member's_sign": {"agree": 4, "disagree": 0}, "on_each_pair's_order": {"agree": 6, "disagree": 0}, "mean_difference": 0.01, "mean_absolute_difference_as_percent_of_the_mean_size": 5.3, "mean_absolute_difference_in_changes_between_members_as_percent_of_their_mean_size": 8.0}}}, {"quantity": "Cl 2p3/2 binding energy from the Fermi level, in eV", "methods_and_checks": ["Plane-wave PAW DFT in VASP 6.6.1, as the difference of total energies with and without a core hole, corrected on a surface for the hole's periodic images. Each functional takes the same structure, which r²SCAN+rVV10 in our DFT code relaxed, mostly from a learned potential's proposal. Each element's binding energies are tied to one measured line, so the functionals' agreement on their size shows little, and it's their changes between members that test them. The runs have a frozen core, and on our test molecules r²SCAN's 2p shifts of Al, Si, P and S were on average 6 to 7% larger than all-electron PySCF's, by up to 0.6 eV, and some metals' were off by as large a share or more. A small shift whose initial- and final-state parts nearly cancel can be off by a larger one. A member with unlike atoms of an element gives the sort that its note names. Unless the quantity names an element, that atom can be of another element from one member to the next, as the one that binds comes first. Outside metals each face has its own zero, its vacuum level, so a change of binding energy between faces includes that of their potentials, and spectra wouldn't show it as it stands. Members can differ in their site and coverage, and their own records have the known errors."], "members": [{"member": "SiMe3Cl", "note": "2p3/2 of Cl in SiMe3Cl, bonded to Si, and to Ni of the surface; its sort is unchecked against measurements", "r²SCAN": 199.94, "RPBE": 199.93, "PBEsol": 199.89}, {"member": "SiMe2Cl2", "note": "2p3/2 of Cl in SiMe2Cl2, bonded to Si, and to Ni of the surface; its sort is unchecked against measurements", "r²SCAN": 200.41, "RPBE": 200.38, "PBEsol": 200.34}, {"member": "SiMeCl3", "note": "2p3/2 of Cl in SiMeCl3, bonded to Si, and to Si of the surface; its sort is unchecked against measurements", "r²SCAN": 199.75, "RPBE": 199.69, "PBEsol": 199.71}, {"member": "SiCl4", "note": "2p3/2 of Cl in SiCl4, bonded to Si, and to Ni of the surface; its sort is unchecked against measurements", "r²SCAN": 198.44, "RPBE": 198.46, "PBEsol": 198.5}], "agreement": {"margin": 0.1, "all methods": {"on_each_member's_sign": {"agree": 4, "disagree": 0}, "on_each_pair's_order": {"agree": 6, "disagree": 0}}, "RPBE against r²SCAN": {"on_each_member's_sign": {"agree": 4, "disagree": 0}, "on_each_pair's_order": {"agree": 6, "disagree": 0}, "mean_difference": -0.02, "mean_absolute_difference_as_percent_of_the_mean_size": 0.0, "mean_absolute_difference_in_changes_between_members_as_percent_of_their_mean_size": 4.3}, "PBEsol against r²SCAN": {"on_each_member's_sign": {"agree": 4, "disagree": 0}, "on_each_pair's_order": {"agree": 6, "disagree": 0}, "mean_difference": -0.025, "mean_absolute_difference_as_percent_of_the_mean_size": 0.0, "mean_absolute_difference_in_changes_between_members_as_percent_of_their_mean_size": 6.6}}}, {"quantity": "C 1s binding energy from the Fermi level, in eV", "methods_and_checks": ["Plane-wave PAW DFT in VASP 6.6.1, as the difference of total energies with and without a core hole, corrected on a surface for the hole's periodic images. Each functional takes the same structure, which r²SCAN+rVV10 in our DFT code relaxed, mostly from a learned potential's proposal. Each element's binding energies are tied to one measured line, so the functionals' agreement on their size shows little, and it's their changes between members that test them. The runs have a frozen core, and on our test molecules r²SCAN's 2p shifts of Al, Si, P and S were on average 6 to 7% larger than all-electron PySCF's, by up to 0.6 eV, and some metals' were off by as large a share or more. A small shift whose initial- and final-state parts nearly cancel can be off by a larger one. A member with unlike atoms of an element gives the sort that its note names. Unless the quantity names an element, that atom can be of another element from one member to the next, as the one that binds comes first. Outside metals each face has its own zero, its vacuum level, so a change of binding energy between faces includes that of their potentials, and spectra wouldn't show it as it stands. Members can differ in their site and coverage, and their own records have the known errors."], "members": [{"member": "SiMe3Cl", "note": "1s of C in SiMe3Cl, bonded to 3 H and Si; its own record has a doubt; its sort is unchecked against measurements. With a hole in every cell the work function is under 2 eV, so the species probably draws too many electrons.", "r²SCAN": 284.55, "RPBE": 284.61, "PBEsol": 284.55}, {"member": "SiMe2Cl2", "note": "1s of C in SiMe2Cl2, bonded to 3 H and Si; its own record has a doubt; its sort is unchecked against measurements. With a hole in every cell the work function is under 2 eV, so the species probably draws too many electrons.", "r²SCAN": 284.99, "RPBE": 285.02, "PBEsol": 284.95}, {"member": "SiMeCl3", "note": "1s of C in SiMeCl3, bonded to 3 H and Si; its sort is unchecked against measurements", "r²SCAN": 284.39, "RPBE": 284.42, "PBEsol": 284.41}], "agreement": {"margin": 0.1, "all methods": {"on_each_member's_sign": {"agree": 3, "disagree": 0}, "on_each_pair's_order": {"agree": 3, "disagree": 0}}, "RPBE against r²SCAN": {"on_each_member's_sign": {"agree": 3, "disagree": 0}, "on_each_pair's_order": {"agree": 3, "disagree": 0}, "mean_difference": 0.04, "mean_absolute_difference_as_percent_of_the_mean_size": 0.0, "mean_absolute_difference_in_changes_between_members_as_percent_of_their_mean_size": 5.0}, "PBEsol against r²SCAN": {"on_each_member's_sign": {"agree": 3, "disagree": 0}, "on_each_pair's_order": {"agree": 3, "disagree": 0}, "mean_difference": -0.00667, "mean_absolute_difference_as_percent_of_the_mean_size": 0.0, "mean_absolute_difference_in_changes_between_members_as_percent_of_their_mean_size": 10.0}}}, {"quantity": "shift from the substrate's own line, of a surface atom that the species has changed, in eV", "methods_and_checks": ["Plane-wave PAW DFT in VASP 6.6.1, as the difference of total energies with and without a core hole, corrected on a surface for the hole's periodic images. Each functional takes the same structure, which r²SCAN+rVV10 in our DFT code relaxed, mostly from a learned potential's proposal. Each element's binding energies are tied to one measured line, so the functionals' agreement on their size shows little, and it's their changes between members that test them. The runs have a frozen core, and on our test molecules r²SCAN's 2p shifts of Al, Si, P and S were on average 6 to 7% larger than all-electron PySCF's, by up to 0.6 eV, and some metals' were off by as large a share or more. A small shift whose initial- and final-state parts nearly cancel can be off by a larger one. A member with unlike atoms of an element gives the sort that its note names. Unless the quantity names an element, that atom can be of another element from one member to the next, as the one that binds comes first. Outside metals each face has its own zero, its vacuum level, so a change of binding energy between faces includes that of their potentials, and spectra wouldn't show it as it stands. Members can differ in their site and coverage, and their own records have the known errors."], "members": [{"member": "SiMe3Cl", "note": "2p3/2 of surface Ni bonded to 4 Si, and to Cl of the species; its sort is unchecked against measurements", "r²SCAN": -0.89, "RPBE": -0.87, "PBEsol": -0.85}, {"member": "SiMe2Cl2", "note": "2p3/2 of surface Ni bonded to 4 Si, and to Cl of the species; its sort is unchecked against measurements", "r²SCAN": -0.87, "RPBE": -0.85, "PBEsol": -0.83}, {"member": "SiMeCl3", "note": "2p3/2 of surface Ni bonded to 4 Si, and to Cl of the species; its sort is unchecked against measurements", "r²SCAN": -0.89, "RPBE": -0.86, "PBEsol": -0.84}, {"member": "SiCl4", "note": "2p3/2 of surface Ni bonded to 4 Si, and to Cl of the species; its sort is unchecked against measurements", "r²SCAN": -0.88, "RPBE": -0.85, "PBEsol": -0.83}], "agreement": {"margin": 0.1, "all methods": {"on_each_member's_sign": {"agree": 4, "disagree": 0}, "on_each_pair's_order": {"agree": 0, "disagree": 0, "too_close_to_tell": 6}}, "RPBE against r²SCAN": {"on_each_member's_sign": {"agree": 4, "disagree": 0}, "on_each_pair's_order": {"agree": 0, "disagree": 0, "too_close_to_tell": 6}, "mean_difference": 0.025, "mean_absolute_difference_as_percent_of_the_mean_size": 2.8, "mean_absolute_difference_in_changes_between_members_as_percent_of_their_mean_size": null}, "PBEsol against r²SCAN": {"on_each_member's_sign": {"agree": 4, "disagree": 0}, "on_each_pair's_order": {"agree": 0, "disagree": 0, "too_close_to_tell": 6}, "mean_difference": 0.045, "mean_absolute_difference_as_percent_of_the_mean_size": 5.1, "mean_absolute_difference_in_changes_between_members_as_percent_of_their_mean_size": null}}}]}